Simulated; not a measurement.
{"subject": "Diffusion of one Mg adatom on Mo(110)", "series": ["Adatoms on Mo(110), in which the adatom changes", "Mg adatoms on metals' bcc (110) faces, in which the substrate's metal changes"], "substrate": "The cell has Mo₆₄ and one adatom, in 10.89 × 10.89 Å at 109°, and is 22.2 Å high. It was cut from the bcc crystal (a = 3.143 Å in r²SCAN+rVV10), with close-packed rows along x, and its lowest 32 atoms are held. The clean slab was relaxed in each semilocal method, also from one random shake, which found nothing lower by over 0.02 eV. No other reconstruction was tried, whatever the real face does.", "method": {"r²SCAN+rVV10": "Plane-wave PAW in the DFT code, with a cutoff of 450 eV (the middle of a smooth one), 3 × 3 k-points centred on Γ, Gaussian smearing of 0.15 eV extrapolated to zero, and a dipole correction. Sites and saddles were run without spin, unless a test of each found a lower magnetic state. Each site and saddle is converged to 0.03 eV/Å on DFT's own forces, and each saddle's DFT curvature along its path is negative or nearly zero, unless a doubt says otherwise. Forces had an SCF tolerance of 1e-6 eV an atom, which is looser than the default. Each energy had the default, and the program's search for lower electronic states.", "PBEsol": "Converged in the same way at its own lattice constant (-0.4%), with a cutoff of 420 eV. Its points began at r²SCAN+rVV10's, and it had no search of its own for other sites or paths.", "RPBE": "Converged in the same way at its own lattice constant (+1.0%), with a cutoff of 420 eV. Its points began at r²SCAN+rVV10's, and it had no search of its own for other sites or paths.", "search": "The learned potential PET-MAD-S v1.6.0 and then PET-OMAD-S v1.0.0, corrected to this case's 11 r²SCAN+rVV10 points, proposed the structures. From 6 unlike places it found 1 site and traced 2 paths between sites, and 4 exchanges with one surface atom, of which DFT followed the lowest if it came within about 0.6 eV of the hops. Every energy here is DFT's, but which sites a saddle joins, and the stability of each point in other directions, rest on that corrected potential. An exchange that DFT didn't follow can still end far below the adatom's lowest site.", "left_out": "The energies have no zero-point or thermal part, and no spin–orbit coupling. The cell is neutral, and the surface has no defects but those named."}, "known_errors": ["Against 87 measured barriers on flat faces, mostly of metals, r²SCAN+rVV10's median error is 26% (0.08 eV), more often too high than too low, which misses our mark of 20%. Between cases that share an adatom or a substrate and differ by over 0.1 eV, it has the right order in 169 of 186 pairs, with a mean error of 47% of the mean difference. The measurements have errors too, and those of different laboratories sometimes differ severalfold. On the 67 that all three have, the median errors are 25% in r²SCAN+rVV10, 26% in PBEsol and 19% in RPBE.", "Against 26 measured adsorption energies of metal atoms, nearly all on metals, r²SCAN+rVV10's median error is 26% (0.53 eV; always guessing the measured median gives 15%), and it binds too strongly in 21. That misses our mark of 10%.", "A harder search from other starts, begun on another potential, was made for 24 random cases of this sort. It changed none of 31 barriers by over 0.03 eV, and 2 more had a value in only one of the searches. Rearranged structures are only met by chance, and it met one over 0.1 eV below the usual search's lowest in 1 of those cases. In one its lowest site was 1.6 eV (20%) higher.", "In 15 random cases on flat metals, two more layers with a finer k-mesh and more vacuum changed barriers by a mean of 0.01 eV (2% of their mean size) and at most 0.03 eV, and adsorption energies by a mean of 0.04 eV (1% or less of their mean size) and at most 0.14 eV. In 1 case the larger cell gave no barrier. In one more the two cells' lowest sites were unlike structures, 2.8 eV apart.", "In 11 random cases on flat metals, a wider cell changed barriers by a mean of 0.01 eV (3% of their mean size) and at most 0.07 eV, and adsorption energies by a mean of 0.04 eV (1% of their mean size) and at most 0.11 eV. In one more the two cells' lowest sites were unlike structures, 1.1 eV apart."], "meanings": "An adsorption energy is from the clean slab and the free atom, and is negative where the atom binds. A barrier for hopping is the highest saddle on the lowest route that was found from the adatom's lowest site to a copy of it, less that site's energy. A structure counts as rearranged, and not as a site, if an atom of the slab has left its place, or if the adatom lies over 2 Å below where it would touch the slab from above (by covalent radii).", "energies_eV": {"barrier for hopping, in the easiest direction": {"r²SCAN+rVV10": 0.196, "PBEsol": 0.186, "RPBE": 0.173}, "adsorption energy": {"r²SCAN+rVV10": -2.307, "PBEsol": -2.198, "RPBE": -1.68}}, "agreement_between_methods": ["The barrier for hopping spans 0.023 eV among these 3 methods, or 12% of their mean size.", "The adsorption energy spans 0.627 eV among these 3 methods, or 30% of their mean size.", "They agree on the sign of each energy that more than one of them gives."], "rates_per_second": {"about": "At 25, 100, 250 and 400 °C, for crossing one copy of that saddle from the site that its barrier counts from, by transition-state theory with no tunnelling or recrossing. Every method takes r²SCAN+rVV10's prefactors, which treat the adatom alone, on a held slab, as a quantum harmonic oscillator. The prefactors haven't been checked against measurements, and an error of 0.1 eV in a barrier changes a rate 49-fold at 25 °C and 5.6-fold at 400 °C.", "hopping, in the easiest direction": {"prefactor": "2.8e12, 2.8e12, 2.8e12, 2.8e12 (from vibrations of 2.3, 3.8 and 7.4 THz at the site, and 3.2 and 7.4 THz across the saddle)", "note": "The barrier is under 3 kT from 400 °C in RPBE. The motion is then no longer by separate hops, and the rate is only a scale.", "r²SCAN+rVV10": "1.4e9, 6.3e9, 3.6e10, 9.5e10", "PBEsol": "2.0e9, 8.6e9, 4.5e10, 1.1e11", "RPBE": "3.4e9, 1.3e10, 6.0e10, 1.4e11", "fastest_over_slowest": "2.4, 2, 1.7, 1.5"}}, "routes_in_r²SCAN+rVV10": {"barrier for hopping, in the easiest direction": "Routes of this height span the whole plane. On the corrected potential one of them has 1 move, of 2.7 Å, and advances by (0.9, -2.6) Å."}, "sites_and_saddles_in_r²SCAN+rVV10": {"lowest site": {"place": "a long bridge (the lattice's own site)", "nearest_neighbours_A": "2 Mo at 2.78, 1 Mo at 3.12, 1 Mo at 3.13", "height_over_the_clean_slab's_outermost_atom_A": 2.25, "most_displaced_atom_of_the_slab": "Mo, by 0.04 Å", "adatom's_Bader_charge_e": 1.07, "adatom's_Hirshfeld_moment_muB": 0.0, "change_in_the_work_function_eV": -0.63, "atoms_around_the_adatom_A": "Mg 0.00 0.00 0.00; Mo 0.93 1.30 -2.27; Mo -0.92 -1.31 -2.27; Mo -1.80 1.28 -2.21; Mo 1.81 -1.28 -2.21; Mo 0.00 0.00 -4.39"}, "saddle of the hop": {"energy_over_the_lowest_site_eV": 0.196, "place": "a short bridge", "nearest_neighbours_A": "2 Mo at 2.76", "height_over_the_clean_slab's_outermost_atom_A": 2.33, "most_displaced_atom_of_the_slab": "Mo, by 0.07 Å", "adatom's_Bader_charge_e": 1.0, "adatom's_Hirshfeld_moment_muB": 0.0, "change_in_the_work_function_eV": -0.69, "adatom's_rough_share_of_the_motion_along_the_path": 0.99, "atoms_around_the_adatom_A": "Mg 0.00 0.00 0.00; Mo -0.47 1.34 -2.36; Mo 0.48 -1.34 -2.36; Mo -2.25 -1.25 -2.30; Mo 2.25 1.25 -2.30; Mo -3.17 1.28 -2.30; Mo 3.17 -1.29 -2.30"}}, "clean_surface": {"work_function_eV": {"r²SCAN+rVV10": 4.75, "PBEsol": 4.72, "RPBE": 4.43}, "top_layer's_d_band_centre_from_the_Fermi_level_eV": {"r²SCAN+rVV10": {"Mo": -0.22}}}, "free_atom": {"moment_muB": {"r²SCAN+rVV10": 0.0, "PBEsol": 0.0, "RPBE": 0.0}}, "run_times": ["r²SCAN+rVV10 relaxation of a bulk metal in the DFT code (1 atoms): 9 s on 8 vCPUs (AMD EPYC).", "r²SCAN+rVV10 relaxation of a clean slab (64 atoms): 388 s on 16 vCPUs (AMD EPYC).", "search for sites and paths on the learned potential PET-MAD-S v1.6.0 (65 atoms): 157 s on 8 vCPUs (Intel Xeon).", "r²SCAN+rVV10 single points that steer the search in the DFT code, 2 runs (65 atoms): 65 to 629 s each on 16 vCPUs (Intel Xeon, Intel Xeon 6975P-C).", "search for sites and paths on the learned potential PET-OMAD-S v1.0.0, corrected to the DFT points so far, 2 runs (65 atoms): 217 to 258 s each on 8 vCPUs (AMD EPYC, Intel Xeon).", "r²SCAN+rVV10 points that settle a minimum, and its search for lower states, in the DFT code (65 atoms): 1,076 s on 16 vCPUs (AMD EPYC 9755).", "r²SCAN+rVV10 points that settle a saddle, and its search for lower states, in the DFT code (65 atoms): 1,379 s on 16 vCPUs (Intel Xeon).", "r²SCAN+rVV10 single point of a clean slab, with the search for lower states, in the DFT code (64 atoms): 391 s on 16 vCPUs (AMD EPYC).", "r²SCAN+rVV10 states of a free atom in the DFT code (1 atoms): 36 s on 8 vCPUs (AMD EPYC).", "r²SCAN+rVV10 single points for the adatom's vibrations in the DFT code, 2 runs (65 atoms): 295 to 383 s each on 16 vCPUs (AMD EPYC, Intel Xeon).", "PBEsol relaxation of a bulk metal in the DFT code (1 atoms): 7 s on 8 vCPUs (AMD EPYC).", "PBEsol relaxation of a clean slab, 2 runs (64 atoms): 19 to 195 s each on 16 vCPUs (AMD EPYC).", "PBEsol single point of a clean slab, with the search for lower states, in the DFT code (64 atoms): 199 s on 16 vCPUs (AMD EPYC).", "PBEsol states of a free atom in the DFT code (1 atoms): 6 s on 8 vCPUs (AMD EPYC).", "PBEsol points that settle a minimum, and its search for lower states, in the DFT code (65 atoms): 286 s on 16 vCPUs (AMD EPYC).", "PBEsol points that settle a saddle, and its search for lower states, in the DFT code (65 atoms): 420 s on 16 vCPUs (Intel Xeon).", "RPBE relaxation of a bulk metal in the DFT code (1 atoms): 7 s on 8 vCPUs (AMD EPYC).", "RPBE relaxation of a clean slab, 2 runs (64 atoms): 21 to 323 s each on 16 vCPUs (AMD EPYC).", "RPBE single point of a clean slab, with the search for lower states, in the DFT code (64 atoms): 215 s on 16 vCPUs (AMD EPYC).", "RPBE states of a free atom in the DFT code (1 atoms): 7 s on 8 vCPUs (AMD EPYC).", "RPBE points that settle a minimum, and its search for lower states, in the DFT code (65 atoms): 452 s on 16 vCPUs (Intel Xeon).", "RPBE points that settle a saddle, and its search for lower states, in the DFT code (65 atoms): 370 s on 16 vCPUs (Intel Xeon 6975P-C)."]}